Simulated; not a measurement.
{"formula": "Sr3B2N4", "space_group": "Pm-3m", "property": "phonon spectrum", "method": {"name": "harmonic phonons by finite displacements in r²SCAN", "program": "The DFT code for the forces and phonopy 4.13 for the interpolation, with our own scripts for the force constants and sums", "known_error": "In our tests of r²SCAN on insulators without moments, the highest optical frequency at Γ, without any longitudinal shift, was typically 1.3% from the measured one (91 crystals) and the entropy at 298 K 1.2% (62), with nine in ten within about 6 and 4%, but one soft polar mode was 30% too low."}, "notes": ["The force constants are from frozen waves at 4 distinct wavevectors, on a superlattice that is at least 15 Å across.", "The LO–TO splitting is from Born charges and ε∞ found by perturbation theory with r²SCAN.", "The optical frequencies at Γ are without the shift of the longitudinal modes.", "The sums over the modes are given whether or not the crystal survives to each temperature, and leave out anharmonicity and thermal expansion.", "An instability between the calculated wavevectors could be missed, as could a weak one to a uniform strain.", "The Debye temperature is that of a Debye spectrum with the same mean frequency, and can lie far from the usual one, which rests on the sound waves.", "The dispersion's lines are in the reciprocal axes of the conventional cell, and run from Γ up to the wave that doubles the primitive cell. A point with * is interpolated, which is least sure for the lowest branches, and can make a real mode imaginary. At ζ = 0 the longitudinal modes have their shift for that direction.", "The remaining notes are on the crystal's structure and ground state.", "The gap in r²SCAN is typically 20 to 30% too narrow, by our tests."], "caution": "Some of these results are doubtful; see the notes after them.", "structure": {"cell": {"a": 7.635}, "sites": [["Sr", "1a", 0, 0, 0], ["Sr", "8g", 0.263, 0.263, 0.263], ["B", "3c", 0, 0.5, 0.5], ["B", "3d", 0.5, 0, 0], ["N", "6e", 0.325, 0, 0], ["N", "6f", 0.1753, 0.5, 0.5]], "relaxed_in": "r²SCAN", "starting_structure": "a calculated one from the Materials Project"}, "values": {"has_imaginary_modes": null, "highest_frequency_cm-1": 1795, "optical_frequencies_at_gamma_cm-1": [16, 16, 16, 76, 76, 80, 84, 84, 84, 84, 84, 84, 113, 113, 113, 130, 130, 130, 130, 130, 130, 142, 142, 142, 165, 165, 165, 185, 185, 185, 186, 186, 196, 199, 199, 199, 209, 209, 209, 232, 232, 232, 243, 243, 243, 300, 300, 300, 317, 317, 317, 319, 319, 319, 587, 587, 587, 587, 587, 587, 611, 611, 611, 615, 615, 615, 1056, 1056, 1061, 1105, 1105, 1114, 1724, 1724, 1724, 1748, 1748, 1748], "highest_longitudinal_frequency_at_gamma_cm-1": 1764, "frequencies_at_zone_boundary_cm-1": {"X": [45, 45, 46, 46, 48, 72, 80, 81, 81, 82, 83, 91, 102, 102, 115, 119, 122, 122, 123, 123, 124, 124, 134, 137, 137, 147, 152, 153, 160, 160, 169, 178, 184, 184, 192, 204, 204, 209, 209, 217, 226, 230, 233, 233, 242, 242, 243, 287, 301, 306, 306, 307, 307, 312, 319, 319, 362, 587, 587, 587, 587, 588, 591, 611, 613, 613, 613, 613, 618, 1056, 1058, 1059, 1103, 1105, 1110, 1731, 1731, 1741, 1741, 1747, 1764], "M": [53, 57, 57, 63, 85, 86, 89, 89, 92, 92, 94, 105, 105, 108, 118, 118, 120, 120, 123, 123, 124, 129, 130, 141, 141, 145, 146, 149, 156, 159, 159, 173, 173, 198, 202, 202, 208, 208, 210, 210, 219, 233, 233, 234, 242, 243, 243, 269, 297, 299, 304, 307, 307, 318, 338, 338, 365, 587, 587, 587, 589, 589, 591, 611, 613, 613, 614, 614, 616, 1057, 1057, 1057, 1103, 1103, 1107, 1716, 1725, 1731, 1741, 1757, 1779], "R": [77, 77, 77, 91, 91, 91, 94, 94, 94, 105, 105, 112, 112, 112, 113, 113, 117, 117, 117, 117, 129, 129, 129, 144, 144, 144, 144, 148, 148, 148, 161, 161, 161, 197, 197, 200, 200, 200, 208, 208, 208, 235, 235, 235, 242, 242, 242, 265, 304, 304, 317, 317, 317, 327, 327, 327, 378, 587, 587, 587, 591, 591, 591, 610, 610, 610, 616, 616, 616, 1057, 1057, 1057, 1102, 1102, 1102, 1716, 1716, 1724, 1724, 1770, 1795]}, "dispersion_cm-1": {"(ζ, 0, 0)": {"ζ = 0": [0, 0, 0, 16, 16, 16, 76, 76, 80, 84, 84, 84, 84, 84, 84, 113, 113, 114, 130, 130, 130, 130, 130, 130, 142, 142, 161, 165, 165, 165, 185, 185, 186, 186, 196, 199, 199, 199, 204, 209, 209, 232, 232, 232, 243, 243, 243, 267, 300, 300, 303, 317, 317, 317, 319, 319, 371, 587, 587, 587, 587, 587, 591, 611, 611, 611, 615, 615, 618, 1056, 1056, 1061, 1105, 1105, 1114, 1724, 1724, 1743, 1748, 1748, 1764], "ζ = 1/4*": [27, 27, 34, 40, 40, 68, 75, 79, 81, 81, 83, 83, 84, 91, 91, 117, 117, 125, 128, 128, 129, 129, 131, 137, 140, 140, 163, 163, 163, 167, 174, 182, 185, 185, 187, 202, 202, 209, 209, 210, 212, 231, 232, 232, 243, 243, 243, 276, 301, 301, 308, 310, 314, 314, 319, 319, 367, 587, 587, 587, 587, 588, 591, 611, 612, 612, 614, 614, 618, 1056, 1057, 1060, 1104, 1105, 1112, 1727, 1727, 1745, 1745, 1745, 1764], "ζ = 1/2": [45, 45, 46, 46, 48, 72, 80, 81, 81, 82, 83, 91, 102, 102, 115, 119, 122, 122, 123, 123, 124, 124, 134, 137, 137, 147, 152, 153, 160, 160, 169, 178, 184, 184, 192, 204, 204, 209, 209, 217, 226, 230, 233, 233, 242, 242, 243, 287, 301, 306, 306, 307, 307, 312, 319, 319, 362, 587, 587, 587, 587, 588, 591, 611, 613, 613, 613, 613, 618, 1056, 1058, 1059, 1103, 1105, 1110, 1731, 1731, 1741, 1741, 1747, 1764]}, "(ζ, ζ, 0)": {"ζ = 0": [0, 0, 0, 16, 16, 16, 76, 76, 80, 84, 84, 84, 84, 84, 84, 113, 113, 114, 130, 130, 130, 130, 130, 130, 142, 142, 161, 165, 165, 165, 185, 185, 186, 186, 196, 199, 199, 199, 204, 209, 209, 232, 232, 232, 243, 243, 243, 267, 300, 300, 303, 317, 317, 317, 319, 319, 371, 587, 587, 587, 587, 587, 591, 611, 611, 611, 615, 615, 618, 1056, 1056, 1061, 1105, 1105, 1114, 1724, 1724, 1743, 1748, 1748, 1764], "ζ = 1/4*": [37, 46, 48, 56, 59, 73, 77, 79, 83, 83, 87, 89, 90, 92, 100, 118, 125, 125, 126, 126, 126, 131, 136, 138, 140, 151, 157, 159, 159, 161, 170, 172, 181, 188, 194, 201, 202, 205, 209, 216, 216, 232, 232, 233, 242, 243, 243, 272, 302, 304, 305, 311, 313, 319, 320, 321, 367, 587, 587, 587, 588, 588, 591, 611, 612, 612, 614, 615, 618, 1056, 1056, 1059, 1103, 1104, 1110, 1722, 1729, 1737, 1743, 1751, 1771], "ζ = 1/2": [53, 57, 57, 63, 85, 86, 89, 89, 92, 92, 94, 105, 105, 108, 118, 118, 120, 120, 123, 123, 124, 129, 130, 141, 141, 145, 146, 149, 156, 159, 159, 173, 173, 198, 202, 202, 208, 208, 210, 210, 219, 233, 233, 234, 242, 243, 243, 269, 297, 299, 304, 307, 307, 318, 338, 338, 365, 587, 587, 587, 589, 589, 591, 611, 613, 613, 614, 614, 616, 1057, 1057, 1057, 1103, 1103, 1107, 1716, 1725, 1731, 1741, 1757, 1779]}, "(ζ, ζ, ζ)": {"ζ = 0": [0, 0, 0, 16, 16, 16, 76, 76, 80, 84, 84, 84, 84, 84, 84, 113, 113, 114, 130, 130, 130, 130, 130, 130, 142, 142, 161, 165, 165, 165, 185, 185, 186, 186, 196, 199, 199, 199, 204, 209, 209, 232, 232, 232, 243, 243, 243, 267, 300, 300, 303, 317, 317, 317, 319, 319, 371, 587, 587, 587, 587, 587, 591, 611, 611, 611, 615, 615, 618, 1056, 1056, 1061, 1105, 1105, 1114, 1724, 1724, 1743, 1748, 1748, 1764], "ζ = 1/4*": [59, 60, 60, 61, 61, 77, 83, 84, 84, 86, 86, 95, 96, 100, 100, 123, 123, 124, 128, 129, 129, 132, 132, 142, 147, 147, 152, 156, 156, 159, 166, 166, 175, 195, 195, 201, 201, 205, 205, 212, 221, 232, 232, 234, 242, 242, 242, 265, 299, 310, 310, 314, 314, 319, 319, 322, 369, 587, 587, 587, 589, 589, 591, 611, 612, 612, 615, 615, 617, 1056, 1056, 1059, 1103, 1103, 1108, 1723, 1723, 1735, 1735, 1757, 1778], "ζ = 1/2": [77, 77, 77, 91, 91, 91, 94, 94, 94, 105, 105, 112, 112, 112, 113, 113, 117, 117, 117, 117, 129, 129, 129, 144, 144, 144, 144, 148, 148, 148, 161, 161, 161, 197, 197, 200, 200, 200, 208, 208, 208, 235, 235, 235, 242, 242, 242, 265, 304, 304, 317, 317, 317, 327, 327, 327, 378, 587, 587, 587, 591, 591, 591, 610, 610, 610, 616, 616, 616, 1057, 1057, 1057, 1102, 1102, 1102, 1716, 1716, 1724, 1724, 1770, 1795]}}, "density_of_states": {"bin_width_cm-1": 100, "percent_of_modes": [16, 28, 16, 11, 0, 7, 7, 0, 0, 0, 4, 4, 0, 0, 0, 0, 0, 7]}, "mean_frequency_cm-1": 421, "mean_frequency_by_element_cm-1": {"Sr": 124, "B": 767, "N": 471}, "debye_temperature_of_the_mean_frequency_K": 808, "widest_gap_cm-1": 602, "branch_groups": [{"branches": 44, "range_cm-1": [0, 235], "kinetic_energy_percent": {"Sr": 59, "N": 35}}, {"branches": 3, "range_cm-1": [242, 243], "kinetic_energy_percent": {"N": 80, "B": 15}}, {"branches": 1, "range_cm-1": [263, 287], "kinetic_energy_percent": {"N": 64, "B": 26}}, {"branches": 8, "range_cm-1": [297, 338], "kinetic_energy_percent": {"N": 75, "B": 18}}, {"branches": 1, "range_cm-1": [362, 378], "kinetic_energy_percent": {"N": 61, "B": 29, "Sr": 10}}, {"branches": 6, "range_cm-1": [587, 591], "kinetic_energy_percent": {"B": 74, "N": 26}}, {"branches": 6, "range_cm-1": [610, 618], "kinetic_energy_percent": {"B": 68, "N": 32}}, {"branches": 3, "range_cm-1": [1056, 1061], "kinetic_energy_percent": {"N": 100}}, {"branches": 3, "range_cm-1": [1102, 1114], "kinetic_energy_percent": {"N": 100}}, {"branches": 6, "range_cm-1": [1716, 1795], "kinetic_energy_percent": {"B": 72, "N": 28}}], "zero_point_energy_meV_per_atom": 78.3, "vibrational_free_energy_meV_per_atom": {"50 K": 78, "100 K": 75, "200 K": 62, "298 K": 41, "600 K": -60, "1000 K": -246}, "vibrational_entropy_J_per_K_mol_atoms": {"50 K": 2.5, "100 K": 7.9, "200 K": 17.4, "298 K": 24.3, "600 K": 38.6, "1000 K": 50.2}, "isochoric_heat_capacity_J_per_K_mol_atoms": {"50 K": 5.0, "100 K": 10.8, "200 K": 16.1, "298 K": 18.6, "600 K": 22.0, "1000 K": 23.6}, "isochoric_specific_heat_at_298_K_J_per_g_K": 0.491, "mean_on_site_force_constant_N_per_m": {"Sr": 97, "B": 581, "N": 339}, "rms_displacement_along_one_axis_at_298_K_Å": null, "rms_displacement_along_one_axis_at_0_K_Å": null}, "ground_state": {"method": "r²SCAN", "program": "dft", "energy_above_hull_meV_per_atom": 7, "magnetic_order": "none"}, "notes_on_the_results": {"notes": ["The zone's boundary is listed only where a wave doubles the cell. The softest mode there has 79% of its kinetic energy on Sr and 17% on N, and moves the atoms mostly across the wavevector.", "A mode at Γ or on the zone's boundary is too soft, beside the calculation's noise, to be sure of its frequency or that it's real, so the displacements are unsettled and may be far off, and the sums at 50 to 200 K are less sure than the rest.", "The remaining notes are on the crystal's structure and ground state.", "The crystal lies 7 meV per atom above another structure of this formula, one from OQMD in space group P2_12_12_1."]}, "run_times": {"this_property": ["r²SCAN single point (27 atoms, 4×4×4 k-mesh): 18 s on 4 vCPUs (AMD EPYC).", "r²SCAN single point, 27 runs: from 18 s (27 atoms, 4×4×4 k-mesh) to 50 s (54 atoms, 32 k-points) on 16 vCPUs (AMD EPYC), summing to 16 min.", "r²SCAN DFPT permittivity and Born charges with their ground state (27 atoms, 32 k-points, further k-points of its own for the field's response): 33 s on 16 vCPUs (AMD EPYC).", "phonopy, phonon spectrum and thermal properties from given force constants (27 atoms): 4 s on 4 vCPUs (AMD EPYC).", "phonopy, phonon density of states from given force constants (27 atoms): 3 s on 4 vCPUs (AMD EPYC).", "phonopy, phonon dispersion from given force constants (27 atoms): 2 s on 4 vCPUs (AMD EPYC).", "Together these used 4.5 vCPU-hours."]}}